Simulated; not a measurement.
{"fragment": "Ni(CH2CHCH)", "formula": "NiC3H4", "face": "δ-Ni₂Si(100)", "about": "Part of a network of reactions for the thermal atomic layer deposition of Ni2Si on itself. The slab was cut from the crystal at rev-vdW-DF2's lattice (a = 5.016, b = 3.715, c = 7.040 Å), and is 6.9 Å thick, with its lowest 44% of atoms held and Ni outermost. In rev-vdW-DF2 it had the lowest surface energy, by only 1 to 3%, of 57 endings of 9 low-index faces that aren't polar, each in its smallest cell, at chemical potentials midway between those of the film's equilibria with its two neighbouring solids. In rev-vdW-DF2's tests of this slab with Cl, CO and an adatom, a finer k-mesh than the energies' moved an energy of adsorption by up to 0.007 eV (0.5%), a wider cell (where the site was the same) by 0.009 eV (0.7%), and more held layers by 0.07 eV (5.0%), where the percentages are of those energies' mean size. The film is taken to be this form of the crystal, though it may grow in another, or be amorphous.", "method": "Plane-wave PAW DFT. rev-vdW-DF2 made the structures and vibrations, from starts that learned potentials proposed, and r²SCAN+rVV10, optB88-vdW and RPBE are single points on those structures. optB88-vdW is close kin to rev-vdW-DF2, so their agreement shows little, and RPBE has no dispersion, so it binds large fragments too weakly. A star marks what is adsorbed. Each fragment is alone in its cell on a clean face, where a film that grows is crowded and rough. Energies are electronic, with no zero-point energy unless they say so. The slab is Ni48Si24, with its lowest 32 atoms held, in a cell of 1.05 nm² by 22.5 Å, with a dipole correction. Its k-mesh is 2×2 shifted for structures and 3×3 for energies, which are extrapolated from a Gaussian smearing of 0.2 eV. Each energy had a search for lower electronic states. rev-vdW-DF2's also tested for a magnet, and the other methods have spin only where it found one. Free molecules and solids were relaxed in rev-vdW-DF2 too, in cells and meshes of their own, and each method has one cutoff for them and the slab. Atoms count as bonded within 1.22 times the sum of their covalent radii plus 0.1 Å, and hollows of different stacking aren't told apart. Wavenumbers are with the slab held still, so by the reduced mass the stretch of a bond to one of its atoms is too low, by up to about half where that atom is much the lighter.", "search": "The learned potential PET-MAD relaxed 112 starts, which were made by docking it at random sites. It then tried 64 changes to the lowest. Another learned potential relaxed 144 more starts. DFT relaxed 5 of the proposed structures.", "known_errors": ["Against 9 binding energies of H, O and small molecules on Ru, Rh and Ir, derived from measurements, the mean absolute error was 0.33 eV (29% of the mean size) in rev-vdW-DF2, 0.49 (43%) in r²SCAN+rVV10, 0.33 (29%) in optB88-vdW and 0.29 (25%) in RPBE. In rev-vdW-DF2, all of them were too strong. RPBE's error is mostly that of NH₃ and two alkanes, which it binds too weakly or not at all. In rev-vdW-DF2, 7 differences between them of over 0.2 eV (0.61 on average) were 25% off, and 100% had the right sign. So rev-vdW-DF2 missed our pass mark (0.2 eV and 25%, with differences under 50% off and 85% right in sign). Trends between faces are barely tested. No measured case had a halogen, a precursor or a large ligand, or was on Mo or a compound.", "In all 26 whole reactions that were checked against tabulated enthalpies (of metal halides, carbonyls and RuO₄), all four methods put the way from the gaseous precursor to the film too far uphill, by a mean 1.6 to 1.9 eV a molecule (47% to 57% of the mean size). Their spread doesn't show this error, and how it's shared among the steps is unknown.", "A random 75 early fragments were searched again, about three times as hard and from another seed. In rev-vdW-DF2 that found a state over 0.1 eV lower (3% of a mean formation energy) in 6 of them, by at most 0.8 eV. The larger ones among them had had about 50 to 65 starts on PET-MAD, where later ones have 112."], "formation_energy_eV": {"reaction": "Ni(solid) + 3 CH4(g) → Ni(CH2CHCH)* + 4 H2(g)", "rev-vdW-DF2": 2.78, "r²SCAN+rVV10": 3.01, "optB88-vdW": 2.88, "RPBE": 3.74, "range": "0.96 eV, 31% of their mean size (0.23 eV without RPBE)", "signs": "agree"}, "in_rev-vdW-DF2": {"bonded": "Ni to 2 Ni and 2 Si; C to 1 Ni and 1 Si; C to 1 Ni; H to 1 Ni", "bonds_to_the_slab_Å": {"Ni1–Si(s)": [2.25, 2.3], "Ni1–Ni(s)": [2.51, 2.56], "C2–Ni(s)": [1.95], "C2–Si(s)": [2.23], "C6–Ni(s)": [2.31], "H8–Ni(s)": [1.75]}, "own_bonds_Å": {"Ni1–C2": 2.21, "C2–H3": 1.1, "Ni1–C4": 1.99, "C2–C4": 1.43, "C4–H5": 1.1, "Ni1–C6": 2.1, "C4–C6": 1.43, "C6–H7": 1.09, "C6–H8": 1.14}, "bader_charge_e": -0.52, "bader_charges_e": {"Ni1": 0.07, "C2": -0.45, "H3": 0.04, "C4": -0.09, "H5": 0.05, "C6": -0.2, "H7": 0.05, "H8": 0.01}, "work_function_eV": {"clean": 4.95, "with_it": 4.45}, "d_band_centre_of_the_bonded_atoms_when_clean_eV": -1.56, "largest_move_of_a_slab_atom_Å": 0.16, "wavenumbers_cm-1": "73 114 165 184 190 266 331 375 471 547 737 802 902 953 1017 1123 1213 1246 1337 1376 2476 2970 3003 3078", "poses_and_their_eV_above_it_on_the_structures_mesh": [["Ni to 2 Ni and 2 Si; C to 1 Ni and 1 Si; C to 1 Ni; H to 1 Ni", 0.0], ["Ni to 3 Ni and 3 Si; C to 1 Ni and 1 Si", 0.03], ["Ni to 4 Ni and 2 Si; C to 1 Ni and 1 Si; C to 1 Ni (×2)", 0.13], ["Ni to 3 Ni and 3 Si; C to 1 Ni and 1 Si; C to 1 Ni", 0.14]], "structure_Å": "Ni1 0.00 0.00 0.47; C2 -0.38 1.98 1.38; H3 -1.34 2.27 1.82; C4 0.30 0.99 2.17; H5 -0.21 0.61 3.07; C6 1.56 0.40 1.83; H7 1.91 -0.42 2.45; H8 2.37 1.17 1.61; Ni(s) -0.60 -0.52 -1.91; Ni(s) 1.09 1.28 -1.46; Si(s) -1.13 1.64 -0.69; Si(s) 1.60 -1.00 -0.74; Ni(s) 0.42 3.19 0.07; Ni(s) 2.99 0.69 0.04"}, "run_times": ["a search for a fragment's poses with the learned potential PET-MAD (80 atoms): 508 s on 16 vCPUs (AMD EPYC).", "relaxations with a learned potential, and not DFT (80 atoms): 22 s on one shared H100.", "rev-vdW-DF2 relaxation of a slab, 6 runs (72 to 80 atoms): 23 to 192 s each on 16 vCPUs (AMD EPYC).", "rev-vdW-DF2 single point on a slab, with a search for lower electronic states, 4 runs (72 to 80 atoms): 21 to 325 s each on 16 vCPUs (AMD EPYC).", "r²SCAN+rVV10 single point on a slab, with a search for lower electronic states, 2 runs (72 to 80 atoms): 89 to 128 s each on 16 vCPUs (AMD EPYC).", "optB88-vdW single point on a slab, with a search for lower electronic states, 2 runs (72 to 80 atoms): 32 to 69 s each on 16 vCPUs (AMD EPYC).", "RPBE single point on a slab, with a search for lower electronic states, 2 runs (72 to 80 atoms): 25 to 26 s each on 16 vCPUs (AMD EPYC).", "rev-vdW-DF2 force constants of an adsorbate by finite differences in the DFT code, 2 runs (80 atoms): 327 to 861 s each on 16 vCPUs (AMD EPYC, Intel Xeon)."]}